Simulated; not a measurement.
{"material": "amorphous Hf₀.₆Sn₀.₄O₂ on GaN", "family": "amorphous insulators on GaN and silicon carbide", "design": {"channel": "GaN", "host": "Hf", "guest": "Sn", "share": 0.4, "nitrogen": 0}, "what": "one cell of amorphous Hf₀.₆Sn₀.₄O₂", "formula": "Hf21Sn14O70", "method": "Quenched from the melt with the learned potential PET-MAD, which also gave the vibrations, and relaxed with its cell in r²SCAN (our DFT code). The gap with vibrations is from one snapshot, so its difference from the gap at rest is noisy. A gap is at Γ. It passes over one filled level for every 20 anions, and up to as many empty ones that are spread over fewer than ten atoms. The optical permittivity is from r²SCAN in VASP.", "check_against_measurements": {"summary": "Barriers for holes were compared with 18 photoemission values from three groups, mostly of simple oxides on GaN. A change of insulator within one group's values was 0.63 eV off, against 1.03 eV for predicting no change, but among the metal oxides alone it was hardly better than predicting no change. Barriers for electrons failed the same check (1.6 eV off, no better than no change), and oxynitrides, the interface's own dipole and the other properties are unchecked.", "properties": {"barrier for holes": {"bar": "missed, with an error in a change of 0.63 eV, where 0.5 was allowed and predicting no change gives 1.03", "least_change_taken_as_resolved": "0.65 eV"}}, "failed": {"barrier for electrons": "an error in a change of 1.63 eV, against a bar of 0.50 and 1.60 for predicting no change"}}, "known_limit": "Against 12 measured cases on GaN and SiC, ten of this method's conduction edges were within about 0.8 eV, as often high as low. MgO's was about 3 eV too low, and that of an oxide of Al and Ti 1.5 eV too high. So a change in the barrier for electrons between insulators was no better than predicting none.", "caveats": ["By our own rule, a cell is partly crystallised if its cations' strongest Bragg peak is over half a perfect crystal's. Glassy ones have 0.15 to 0.4 of it, and some lie between.", "The hybrid's gaps of these glasses can miss those of real films by about 2 eV either way. Silica's is 9.9 eV against a measured 8.9 (Afanas'ev and Stesmans, 2000), and MgO's barriers on GaN are 2.3 eV for holes and 0.1 for electrons, against a measured 1.2 and 2.8 (Supardan and colleagues, 2019)."], "quench_ps": 14.1, "partly_crystallised": false, "density_g_cm3": 7.598, "optical_permittivity_zz": 3.936, "gap_ev": {"r2scan": 3.013, "hse06": 4.086, "dielectric_dependent_pbe0": 4.873, "dielectric_dependent_pbe0_with_vibrations": 4.554}, "cations": {"Hf": {"anions_around": 6.429, "median_bond_angstrom": 2.118}, "Sn": {"anions_around": 5.286, "median_bond_angstrom": 2.034}}, "largest_force_left_ev_angstrom": 0.022, "structure_from_learned_potential": {"lattice_angstrom": [[11.275, 0.0, 0.0], [0.0, 11.275, 0.0], [0.0, 0.0, 11.275]], "sites_fractional": [["Hf", 0.6345, 0.3843, 0.9133], ["O", 0.4457, 0.7092, 0.3588], ["O", 0.9786, 0.6252, 0.5701], ["Hf", 0.373, 0.5511, 0.7738], ["O", 0.9714, 0.1661, 0.1044], ["O", 0.7641, 0.1161, 0.7146], ["O", 0.5284, 0.4318, 0.1728], ["O", 0.9552, 0.4532, 0.768], ["O", 0.3361, 0.5374, 0.1111], ["O", 0.7483, 0.0762, 0.9529], ["O", 0.8617, 0.6947, 0.0604], ["O", 0.3502, 0.2302, 0.1171], ["O", 0.0199, 0.9157, 0.2413], ["O", 0.6259, 0.6458, 0.2134], ["Sn", 0.0346, 0.434, 0.2418], ["Hf", 0.6405, 0.7273, 0.3804], ["Sn", 0.202, 0.2934, 0.7575], ["O", 0.8111, 0.3562, 0.9126], ["Hf", 0.5065, 0.5896, 0.0665], ["Sn", 0.6304, 0.464, 0.61], ["O", 0.6495, 0.5502, 0.444], ["Hf", 0.8462, 0.3011, 0.7319], ["Hf", 0.4952, 0.9615, 0.5338], ["O", 0.2661, 0.769, 0.1726], ["O", 0.2368, 0.2661, 0.4453], ["O", 0.3655, 0.3233, 0.6951], ["O", 0.9089, 0.4471, 0.1145], ["Sn", 0.6529, 0.0136, 0.826], ["O", 0.108, 0.8063, 0.0185], ["O", 0.4844, 0.4909, 0.9044], ["O", 0.3353, 0.6751, 0.9235], ["O", 0.4897, 0.0358, 0.8955], ["Hf", 0.8529, 0.5508, 0.4561], ["Hf", 0.6298, 0.7505, 0.718], ["O", 0.099, 0.5837, 0.1828], ["Sn", 0.7789, 0.5637, 0.1601], ["O", 0.0118, 0.4653, 0.415], ["O", 0.5616, 0.7689, 0.5447], ["O", 0.4029, 0.1173, 0.4903], ["Sn", 0.3541, 0.3894, 0.2043], ["Hf", 0.1943, 0.6474, 0.0543], ["O", 0.4854, 0.7676, 0.0764], ["Hf", 0.4756, 0.1168, 0.052], ["Hf", 0.6605, 0.042, 0.307], ["Sn", 0.4139, 0.848, 0.9196], ["Sn", 0.1708, 0.0266, 0.8219], ["O", 0.0482, 0.6059, 0.9259], ["Hf", 0.3884, 0.7008, 0.5419], ["O", 0.9266, 0.9366, 0.5555], ["O", 0.4476, 0.7102, 0.7236], ["Sn", 0.2465, 0.0906, 0.3956], ["Sn", 0.8206, 0.0725, 0.5479], ["Hf", 0.4017, 0.3057, 0.526], ["Hf", 0.1679, 0.2133, 0.0651], ["O", 0.5807, 0.3218, 0.5045], ["O", 0.8557, 0.6627, 0.2975], ["O", 0.2491, 0.6212, 0.6354], ["O", 0.037, 0.741, 0.7507], ["O", 0.676, 0.5298, 0.0176], ["O", 0.2892, 0.9034, 0.8094], ["O", 0.8057, 0.7994, 0.7742], ["O", 0.002, 0.9553, 0.8365], ["O", 0.1041, 0.358, 0.9946], ["O", 0.5908, 0.9424, 0.6793], ["O", 0.9686, 0.2073, 0.8325], ["O", 0.8935, 0.9127, 0.0357], ["O", 0.246, 0.191, 0.8977], ["O", 0.1686, 0.1025, 0.2207], ["Sn", 0.91, 0.7823, 0.6279], ["O", 0.184, 0.3441, 0.2122], ["O", 0.6602, 0.3381, 0.7421], ["O", 0.5441, 0.0054, 0.1691], ["O", 0.1152, 0.3815, 0.6241], ["O", 0.5408, 0.909, 0.367], ["O", 0.5738, 0.2475, 0.9947], ["O", 0.9131, 0.2236, 0.5725], ["O", 0.1251, 0.0417, 0.0026], ["O", 0.7785, 0.7193, 0.5179], ["O", 0.3472, 0.9591, 0.0636], ["O", 0.4188, 0.3956, 0.3672], ["O", 0.2967, 0.9479, 0.3059], ["O", 0.0763, 0.0986, 0.4373], ["O", 0.9879, 0.274, 0.3166], ["Hf", 0.9855, 0.1013, 0.2723], ["Hf", 0.9598, 0.7856, 0.9156], ["O", 0.7368, 0.8682, 0.2783], ["O", 0.4537, 0.5099, 0.6026], ["O", 0.2149, 0.47, 0.8126], ["O", 0.7764, 0.4417, 0.2989], ["Hf", 0.6113, 0.3783, 0.3284], ["O", 0.8064, 0.4309, 0.5809], ["Hf", 0.9234, 0.0796, 0.9522], ["Hf", 0.4267, 0.8488, 0.2279], ["Sn", 0.057, 0.2881, 0.4848], ["Hf", 0.1803, 0.926, 0.1402], ["O", 0.8335, 0.0768, 0.3568], ["O", 0.3458, 0.8685, 0.543], ["O", 0.6522, 0.0589, 0.4871], ["O", 0.17, 0.1333, 0.6818], ["Hf", 0.0895, 0.5698, 0.7086], ["O", 0.5911, 0.8319, 0.8756], ["O", 0.6208, 0.2127, 0.2771], ["Sn", 0.8801, 0.8173, 0.1909], ["Sn", 0.9646, 0.4444, 0.9449], ["O", 0.6626, 0.5822, 0.7361]]}, "structure_after_r2scan": {"lattice_angstrom": [[11.554, -0.091, -0.193], [-0.091, 11.091, 0.217], [-0.193, 0.217, 11.146]], "sites_fractional": [["Hf", 0.6316, 0.3966, 0.9018], ["O", 0.453, 0.7107, 0.3505], ["O", 0.9825, 0.6351, 0.5506], ["Hf", 0.3705, 0.5514, 0.7732], ["O", 0.9616, 0.1538, 0.109], ["O", 0.7547, 0.1171, 0.7075], ["O", 0.5206, 0.4305, 0.1779], ["O", 0.9633, 0.4542, 0.7598], ["O", 0.3389, 0.541, 0.1125], ["O", 0.7472, 0.0727, 0.9544], ["O", 0.857, 0.6879, 0.0555], ["O", 0.3533, 0.2197, 0.1651], ["O", 0.0186, 0.9096, 0.2411], ["O", 0.6369, 0.6399, 0.2118], ["Sn", 0.0398, 0.4386, 0.2513], ["Hf", 0.6371, 0.729, 0.3746], ["Sn", 0.2081, 0.3032, 0.793], ["O", 0.8074, 0.3729, 0.9035], ["Hf", 0.5088, 0.5914, 0.0707], ["Sn", 0.6283, 0.4651, 0.6082], ["O", 0.6483, 0.5475, 0.4395], ["Hf", 0.8359, 0.3001, 0.7289], ["Hf", 0.5001, 0.9678, 0.5272], ["O", 0.2665, 0.7731, 0.1748], ["O", 0.2395, 0.2753, 0.4431], ["O", 0.3584, 0.3464, 0.712], ["O", 0.9199, 0.4385, 0.1149], ["Sn", 0.6454, 0.0179, 0.8281], ["O", 0.1112, 0.8094, 0.011], ["O", 0.4813, 0.4967, 0.9086], ["O", 0.3354, 0.6815, 0.924], ["O", 0.4859, 0.0349, 0.8901], ["Hf", 0.8535, 0.5482, 0.4508], ["Hf", 0.6251, 0.7478, 0.7259], ["O", 0.1146, 0.5897, 0.2023], ["Sn", 0.7842, 0.5518, 0.156], ["O", 0.0089, 0.4563, 0.4261], ["O", 0.5689, 0.7658, 0.5443], ["O", 0.403, 0.1246, 0.496], ["Sn", 0.3503, 0.3923, 0.214], ["Hf", 0.1977, 0.6487, 0.0587], ["O", 0.4843, 0.7731, 0.0814], ["Hf", 0.4532, 0.1354, 0.0361], ["Hf", 0.6611, 0.0448, 0.2941], ["Sn", 0.4127, 0.8527, 0.9189], ["Sn", 0.1552, 0.0, 0.8233], ["O", 0.0455, 0.5991, 0.9555], ["Hf", 0.3949, 0.6992, 0.5317], ["O", 0.9206, 0.9384, 0.5617], ["O", 0.4475, 0.7089, 0.7194], ["Sn", 0.2549, 0.0984, 0.39], ["Sn", 0.817, 0.0743, 0.546], ["Hf", 0.3954, 0.3219, 0.5372], ["Hf", 0.1824, 0.2136, 0.0708], ["O", 0.5695, 0.3202, 0.5097], ["O", 0.871, 0.6526, 0.2885], ["O", 0.2533, 0.6175, 0.6168], ["O", 0.0311, 0.722, 0.7517], ["O", 0.6712, 0.5266, 0.0214], ["O", 0.2875, 0.9033, 0.7998], ["O", 0.8039, 0.7817, 0.7715], ["O", 0.9913, 0.9454, 0.8314], ["O", 0.1036, 0.3264, 0.9481], ["O", 0.5881, 0.9412, 0.6804], ["O", 0.9458, 0.2027, 0.8311], ["O", 0.8966, 0.9019, 0.0301], ["O", 0.3004, 0.2163, 0.9402], ["O", 0.1623, 0.1001, 0.2211], ["Sn", 0.9051, 0.7753, 0.6266], ["O", 0.1792, 0.3581, 0.1844], ["O", 0.6535, 0.3292, 0.7388], ["O", 0.5335, 0.021, 0.1594], ["O", 0.1273, 0.3754, 0.6318], ["O", 0.5434, 0.9143, 0.3592], ["O", 0.5669, 0.2557, 0.9861], ["O", 0.9145, 0.224, 0.5719], ["O", 0.1236, 0.0526, 0.9935], ["O", 0.7816, 0.7141, 0.5056], ["O", 0.3369, 0.9635, 0.0571], ["O", 0.4149, 0.4125, 0.3756], ["O", 0.2989, 0.9539, 0.303], ["O", 0.0927, 0.0913, 0.4483], ["O", 0.0095, 0.2686, 0.319], ["Hf", 0.9867, 0.095, 0.2787], ["Hf", 0.9581, 0.7688, 0.9161], ["O", 0.7376, 0.8665, 0.2701], ["O", 0.4556, 0.5103, 0.5975], ["O", 0.2111, 0.4909, 0.8187], ["O", 0.7756, 0.4346, 0.3019], ["Hf", 0.6077, 0.3815, 0.3332], ["O", 0.7999, 0.4325, 0.5832], ["Hf", 0.9193, 0.0745, 0.9544], ["Hf", 0.4252, 0.8641, 0.2208], ["Sn", 0.0655, 0.2767, 0.4968], ["Hf", 0.1755, 0.924, 0.1414], ["O", 0.8342, 0.0791, 0.3544], ["O", 0.3566, 0.8685, 0.5319], ["O", 0.6561, 0.0553, 0.4786], ["O", 0.1707, 0.1455, 0.7207], ["Hf", 0.0951, 0.5603, 0.6799], ["O", 0.5885, 0.8282, 0.8796], ["O", 0.6247, 0.2178, 0.2831], ["Sn", 0.8771, 0.8121, 0.1883], ["Sn", 0.9682, 0.4366, 0.9392], ["O", 0.6522, 0.5705, 0.7486]]}, "run_times": ["r²SCAN and HSE06 on the channel's crystal in our DFT code (4 atoms): 11 s on 16 vCPUs (Intel Xeon).", "melt, quench and vibrations of the glass with PET-MAD, 6 runs (105 atoms): 2,348 to 2,529 s each on 4 vCPUs (AMD EPYC).", "r²SCAN relaxation of the glass in our DFT code, 6 runs (105 atoms): 312 to 804 s each on 16 vCPUs (AMD EPYC, Intel Xeon).", "levels of the glass in our DFT code, once with HSE06 and twice with dielectric-dependent PBE0, 6 runs (105 atoms): 402 to 939 s each on 16 vCPUs (AMD EPYC, Intel Xeon).", "melt and quench of the insulator on the channel with PET-MAD, 10 runs (282 atoms): 832 to 1,632 s each on 16 vCPUs (AMD EPYC, Intel Xeon).", "r²SCAN relaxation of the stack in our DFT code, 10 runs (372 atoms): 363 to 1,098 s each on 16 vCPUs (AMD EPYC, Intel Xeon)."]}